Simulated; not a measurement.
{"formula": "Mg3Al2Si3O12", "space_group": "Ia-3d", "property": "a first look at the mean thermal expansion and, from orthorhombic up, each axis's", "method": {"name": "quasi-harmonic phonons in a learned potential, starting from the crystal as relaxed in r²SCAN", "program": "the learned potential PET-MAD", "settings": {"potential": "PET-MAD"}, "run_in": "PET-MAD", "by_quantity": ["bulk modulus: PET-MAD, Reuss's bound at 300 K, on a structure that the potential relaxed and DFT didn't", "Grüneisen parameter, linear thermal expansion: PET-MAD, quasi-harmonic to first order, on a structure that the potential relaxed and DFT didn't, at 300 K", "heat capacity: PET-MAD, quasi-harmonic to first order, at constant pressure, on a structure that the potential relaxed and DFT didn't, at 300 K", "mean linear thermal expansion: PET-MAD, quasi-harmonic to first order, on a structure that the potential relaxed and DFT didn't"], "in_general": "The potential, not DFT, relaxes the crystal, whose phonons are calculated with it pulled and pushed. Grüneisen's relation gives the expansion, at the volume of 0 K. A potential's phonons can change erratically with strain. Which axis expands most is often wrong. The potential gives the forces and stresses. Our own scripts relax the crystal and take its compliance and force constants by finite differences, phonopy interpolates those, and the scripts sum over the modes.", "caveats": ["This first-order formula was chosen here over the full quasi-harmonic one because it matched measured expansions better, and this crystal may have been among those compared."]}, "values": {"mean_linear_thermal_expansion_at_300_K_by_a_learned_potential_in_10⁻⁶/K": 10.1, "mean_linear_thermal_expansion_from_300_to_1000_K_by_a_learned_potential_in_10⁻⁶/K": 12.1, "mean_Grüneisen_parameter_at_300_K_by_a_learned_potential": 1.69, "thermal_pressure_coefficient_at_300_K_by_a_learned_potential_in_MPa/K": 4.91, "Reuss_bulk_modulus_at_300_K_by_a_learned_potential_in_GPa": "158.1 (and 167.6 at 0 K without vibrations)", "heat_capacity_at_constant_pressure_at_300_K_by_a_learned_potential_in_J/(K·mol_of_atoms)": 16.8, "thermal_expansion_along_a_at_300_K_by_a_learned_potential_in_10⁻⁶/K": 10.1, "thermal_expansion_along_b_at_300_K_by_a_learned_potential_in_10⁻⁶/K": 10.1, "thermal_expansion_along_c_at_300_K_by_a_learned_potential_in_10⁻⁶/K": 10.1}, "structure": {"cell": {"a": 11.449}, "sites": [["Mg", "24c", 0.125, 0, 0.25], ["Al", "16a", 0, 0, 0], ["Si", "24d", 0.375, 0, 0.25], ["O", "96h", 0.033, 0.5506, 0.3467]], "relaxed_in": "r²SCAN", "starting_structure": "a measured one from the Crystallography Open Database"}, "notes_on_the_results": {"notes": ["Thermal expansion, quasi-harmonic to first order, in the learned potential PET-MAD, which learned r²SCAN. The potential itself relaxed the crystal, to 9.36 Å³ per atom, and every value here is for that structure, which DFT didn't relax. The phonons are on a dense mesh, with the crystal pulled and pushed a little. It leaves out electrons, spins, defects, melting and other changes of phase, and any anharmonicity beyond the modes' shift with strain.", "At 300 K the mean linear coefficient is 10.1 × 10⁻⁶/K. The mean coefficient is 4.6 at 100 K, 8.3 at 200 K, 11.2 at 400 K, 11.8 at 500 K, 12.5 at 700 K, 12.9 at 1000 K and 13.1 at 1300 K, and averages 12.1 from 300 to 1000 K. The modes and the stiffness are kept as at 0 K, so a real crystal's coefficient usually rises further when hot.", "At 300 K the coefficient is the mean Grüneisen parameter, 1.69, times the heat capacity, 2.91 J/(K cm³), over three times the bulk modulus, 161.3 GPa by Reuss's bound, all at the volume that zero-point motion gives at 0 K. The first two multiply to the thermal pressure coefficient, by which the pressure rises at fixed volume: 4.91 MPa/K.", "The lowest third of the modes, at 219 cm⁻¹ on average and with 45% of their kinetic energy on O, have a Grüneisen parameter of 2.48, and add 6.8 × 10⁻⁶/K to the mean coefficient. For the middle third (417 cm⁻¹, 66% on O) those are 1.07 and 2.3, and for the highest (782 cm⁻¹, 69% on O) 0.93 and 1.0.", "Zero-point motion changes the static crystal's volume by +1.04%, and warming to 300 K by a further +0.53%. That takes the bulk modulus from the static crystal's 167.6 GPa to 158.1. The heat capacity at 300 K is 16.6 J/(K·mol of atoms) at constant volume, and 16.8 at constant pressure."]}, "run_times": {"this_calculation": ["The learned potential PET-MAD, relaxation (80 atoms): 21 s on 4 vCPUs (AMD EPYC).", "The learned potential PET-MAD, relaxation, and quasi-harmonic phonons in supercells (80-atom unit cell): 3.3 min on 16 vCPUs (AMD EPYC).", "Together these used 54 vCPU-minutes."]}}